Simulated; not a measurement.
{"formula": "NaSmP2S6", "space_group": "P2_1/c", "property": "the gap in a hybrid made for molecules, with unscreened exchange at long range", "method": {"name": "a long-range corrected hybrid, starting from the crystal as relaxed in r²SCAN", "program": "dft", "settings": {"hybrid": "LC-wPBE"}, "run_in": "LC-ωPBE", "as_run": ["The DFT code calculated the crystal as relaxed in r²SCAN, with no atom moved, in LC-ωPBE, which has no exact exchange at short range and 100% at long range, on PBE."], "in_general": "CAM-B3LYP (Yanai et al., 2004) and LC-ωPBE (Vydrov and Scuseria, 2006) lack a crystal's screening. Spin–orbit coupling and zero-point motion are left out. Allowing for those, in our tests CAM-B3LYP's gaps were 1 to 3 eV too wide in semiconductors and main-group oxides, and LC-ωPBE's 4 to 5, reaching 5 and 7 with partly filled d shells. CAM-B3LYP was within about 1 eV in alkali halides and alkaline-earth fluorides. The DFT code gives the levels and the moments. Our own scripts find the band edges, taking levels between the k-mesh's points from a like hybrid of shorter range.", "caveats": ["The 4f electrons of Sm are held in the core, so these bands lack their levels, some of which may really lie inside a gap.", "Our PAW files hold the 4f electrons of Sm in the core, as those of a trivalent ion, so its 4f moments and levels are left out unless a method treats that shell by name."]}, "notes": ["The DFT code calculated the crystal as relaxed in r²SCAN, with no atom moved, in LC-ωPBE, which has no exact exchange at short range and 100% at long range, on PBE.", "The 4f electrons of Sm are held in the core, so these bands lack their levels, some of which may really lie inside a gap."], "values": {"band_gap_by_LC-ωPBE_in_eV": 8.86}, "structure": {"cell": {"a": 11.722, "b": 7.356, "c": 11.123, "beta": 111.6}, "sites": [["Na", "4e", 0.1425, 0.1114, 0.3764], ["Sm", "4e", 0.3473, 0.611, 0.5898], ["P", "4e", 0.1926, 0.6147, 0.2456], ["P", "4e", 0.3243, 0.1031, 0.7484], ["S", "4e", 0.0869, 0.5056, 0.3316], ["S", "4e", 0.1215, 0.6991, 0.0607], ["S", "4e", 0.2189, 0.2037, 0.131], ["S", "4e", 0.3049, 0.6863, 0.8523], ["S", "4e", 0.4065, 0.1866, 0.9348], ["S", "4e", 0.4492, 0.5207, 0.1868]], "relaxed_in": "r²SCAN", "starting_structure": "a measured one from the Crystallography Open Database"}, "notes_on_the_results": {"notes": ["Band gap (LC-ωPBE): 8.86 eV, indirect, from a point near k = (0.3, 0.3, −0.36) to a point near k = (0.04, 0, −0.4). The least direct gap is 9.00 eV, at the zone-boundary point k = (0.5, 0, 0). r²SCAN's own gap is 3.15 eV, and its least direct gap is 3.23 eV. Here k is in the reciprocal axes of the conventional cell."]}, "run_times": {"this_calculation": ["LC-ωPBE single point (40 atoms, 9 k-points): 2.3 min on 32 vCPUs (Intel Xeon).", "The DFT code, double-range-separated hybrid single point with band energies (40 atoms, 9 k-points, bands at 10 k-points): 14 min on 32 vCPUs (Intel Xeon).", "Together these used 8.9 vCPU-hours."]}}